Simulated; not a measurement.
{"formula": "In7Ga2Bi2", "space_group": "C2/m", "property": "orbital make-up of the electronic states", "method": {"name": "r²SCAN, with Löwdin's projections of the states", "program": "our DFT code", "known_error": "In our tests on 61 crystals, our DFT code and VASP agreed within 0.05 eV on a centre and 1 point on a share nine times in ten, but another choice of orbitals often changes a share by 10 to 60% of itself, and typically moves a centre by 0.1 eV, or by 0.3 for an early metal's d and 0.7 for a metal's p."}, "notes": ["Our DFT code projects the states on free atoms' orbitals, made orthogonal by Löwdin's method, and our own script averages over energy, so counts and shares are approximate.", "A shell's centre is the mean energy of the middle 80% of its filled states, over all its element's atoms, and its marks are the means around their 10% and 90% points. Its count includes its share of the bonds, so a formally empty shell has one too.", "Energies are from the Fermi level, and states are counted down to −17 eV. A shell may have gaps between its marks, so its centre is a mean and needn't be a level. Weight in a distant band can pull a mark far out, and the centre too.", "Densities of states are of both spins, and are converged to about 5%, except beside narrow peaks and in dips. Those at the Fermi level are averaged over about 0.1 eV, so beside a steep edge they take in its tail.", "The rest of the states lies in shells that aren't named, such as most elements' outer s, or in no orbital, as between the atoms.", "These states are calculated without spin–orbit coupling, which would split Bi 6p and In 5p."], "structure": {"cell": {"a": 7.032, "b": 8.962, "c": 9.298, "beta": 97.28}, "sites": [["In", "2a", 0, 0, 0], ["In", "4i", 0.2339, 0, 0.7303], ["In", "8j", 0.1103, 0.3188, 0.8592], ["Ga", "4i", 0.1887, 0, 0.3594], ["Bi", "4h", 0, 0.2692, 0.5]], "relaxed_in": "r²SCAN", "starting_structure": "a calculated one from the Alexandria database"}, "values": {"filled_shells": {"In 5s": {"electrons_per_atom": 1.3, "centre_eV": -4.59, "lower_mark_eV": -8.2, "upper_mark_eV": -1.1}, "In 5p": {"electrons_per_atom": 1.7, "centre_eV": -3.63, "lower_mark_eV": null, "upper_mark_eV": -0.6}, "Ga 4s": {"electrons_per_atom": 1.5, "centre_eV": -5.19, "lower_mark_eV": -8.5, "upper_mark_eV": -1.2}, "Ga 4p": {"electrons_per_atom": 1.8, "centre_eV": null, "lower_mark_eV": null, "upper_mark_eV": -0.6}, "Bi 6s": {"electrons_per_atom": 1.8, "centre_eV": -10.67, "lower_mark_eV": -12.3, "upper_mark_eV": -4.4}, "Bi 6p": {"electrons_per_atom": 2.9, "centre_eV": -2.91, "lower_mark_eV": -6.8, "upper_mark_eV": -0.6}}, "states_at_the_fermi_level_per_eV_per_atom": 0.42, "mean_states_per_eV_per_atom_in_ranges_from_the_fermi_level": {"−1.5 to 0 eV": 0.45, "−0.3 to 0 eV": 0.44, "0 to 0.3 eV": 0.45, "0 to 1.5 eV": 0.48}, "shares_at_the_fermi_level_percent": {"In 5p": 41, "Bi 6p": 21, "In 5s": 17, "Ga 4p": 11, "Ga 4s": 6, "Bi 6s": 2, "the rest": 3}, "states_at_the_fermi_level_per_eV_per_atom_of_its_element": {"In 5s": 0.11, "In 5p": 0.27, "Ga 4s": 0.13, "Ga 4p": 0.26, "Bi 6s": 0.036, "Bi 6p": 0.48}}, "ground_state": {"method": "r²SCAN", "program": "our DFT code", "energy_above_hull_meV_per_atom": 113, "magnetic_order": "none"}, "notes_on_the_results": {"notes": ["Part of Ga 4p lies far down, among the s bands, which pull its lower mark down to −10.2 eV, and can pull its centre too, which comes out at −3.66 eV, so neither is given as a value.", "Part of In 5p lies far down, among the s bands, which pull its lower mark down to −8.5 eV, so that isn't given as a value.", "Within 1.5 eV of the Fermi level the density of states, per eV and atom and averaged over about 0.1 eV, is highest (0.53) at +1.40 eV. Within 1.5 eV of the Fermi level it is lowest (0.42) at the Fermi level."]}, "run_times": {"this_property": ["Our DFT code, r²SCAN single point with density of states (11 atoms, 196 k-points, 1,008-point k-mesh for the density of states): 51 s on 16 vCPUs (AMD EPYC)."]}}